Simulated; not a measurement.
{"formula": "HfVI6", "space_group": "P-31m", "property": "magnetic ground state among collinear orders", "method": {"name": "r²SCAN+U+rVV10 (U = 1 eV on V)", "program": "dft", "known_error": "On oxides and halides with a U in our tests, it told rightly whether a magnet has a net moment or is an antiferromagnet in 158 of 184, missed measured ordered moments by 0.3 μB on average, and gave an order to 10 of 11 that really have none. Its competing phases and elements may have used any of our builds. Put on one zero, their energies agreed within 0.13 meV per atom in nine of ten, but about one magnetic run in fifty ended in another state."}, "notes": ["The moments are spins alone, and a site's is that within a sphere whose radius is about 0.4 of its atom's shortest bond.", "The values with spin–orbit coupling rest on a further run, with no atom moved and the spins started along c. All the others leave it out.", "In our tests on five chlorides and bromides, the gap in r²SCAN with a U was up to 1.5 eV too narrow."], "caution": "Some of these results are doubtful; see the notes after them.", "structure": {"cell": {"a": 7.179, "c": 6.748}, "sites": [["Hf", "1a", 0, 0, 0], ["V", "1b", 0, 0, 0.5], ["I", "6k", 0.3186, 0, 0.2497]], "relaxed_in": "r²SCAN+U+rVV10 (U = 1 eV on V)", "starting_structure": "a calculated one, made by putting other elements into a structure from the Materials Project or the Crystallography Open Database and relaxing it with the learned potential PET-OMat"}, "values": {"magnetic_order": "antiferromagnetic", "kind_of_order_is_decided_in_this_method": true, "net_moment_μB_per_formula_unit": 0.0, "site_moments_μB": {"V": [2.6, -2.6]}, "with_spin_orbit": {"sizes_of_spin_moments_μB": {"V": 2.6}}, "without_it_on_the_same_k_points": {"sizes_of_spin_moments_μB": {"V": 2.6}}, "list_of_orders": [{"order": "the ground state's order (spins opposed in all of the V–V pairs at 6.76 Å and none at 7.18 Å)", "energy_meV_per_magnetic_atom": -20}, {"order": "spins opposed in all of the V–V pairs at 6.76 Å and 2/3 at 7.18 Å", "energy_meV_per_magnetic_atom": -19.5}, {"order": "spins opposed in none of the V–V pairs at 6.76 Å and 2/3 at 7.18 Å", "energy_meV_per_magnetic_atom": -0.6}, {"order": "parallel spins", "energy_meV_per_magnetic_atom": 0}]}, "ground_state": {"method": "r²SCAN+U+rVV10", "program": "dft", "energy_above_hull_meV_per_atom": 1}, "notes_on_the_results": {"notes": ["By their coarse meshes of k-points, the list's energies can be several meV off.", "Spins are opposed in all of the V–V pairs at 6.75 Å and in none at 7.18 Å. The spins form alternating (001) layers, 6.7 Å apart. With its spins parallel, the net moment is 3.00 μB per formula unit, which counts the spin outside the spheres too.", "This is the lowest state found from nine collinear starts. The list's distances and energies, per V, are from rougher runs with fewer k-points, on the structure relaxed from parallel spins. With the two compared states relaxed and with the full k-points, this state lies 20 meV per V below parallel spins. The list leaves out the state without moments, which lies at +2453."]}}